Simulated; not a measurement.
{"formula": "Li4CuNpO6", "space_group": "C2", "property": "magnetic ground state among collinear orders", "method": {"name": "r²SCAN", "program": "dft", "known_error": "On compounds of Ce, Yb and the actinides in our tests, it told rightly whether a magnet has a net moment or is an antiferromagnet in 29 of 41, and gave moments to 30 of 43 that have no magnetic order."}, "notes": ["The moments are spins alone, and a site's is that within a sphere whose radius is about 0.4 of its atom's shortest bond.", "A label such as O1 counts that element's sites, in the structure's order.", "The values with spin–orbit coupling rest on a further run, with no atom moved and the spins started along c. All the others leave it out. A small change in an actinide's spin doesn't show that the coupling matters little.", "A partly filled 5f shell has several states in r²SCAN, and a calculation can end in one that is up to 0.1 eV per atom above the lowest, with another gap and another ranking of the magnetic orders.", "The moments on neptunium are the spins alone, without the orbital moment, which opposes the spin and is usually as large or larger. The real moments on neptunium, and their order, may be quite different, or they may vanish.", "r²SCAN puts the filled 5f levels of neptunium too high and the empty ones too low, so the real gap may be much wider than r²SCAN's, as it was by 1.5 to 2 eV in our tests of three dioxides."], "caution": "Some of these results are doubtful; see the notes after them.", "structure": {"cell": {"a": 5.121, "b": 9.269, "c": 5.107, "beta": 106.14}, "sites": [["Li", "2a", 0, 0, 0], ["Li", "2a", 0, 0.3004, 0], ["Li", "2a", 0, 0.6859, 0], ["Li", "2b", 0, 0.1691, 0.5], ["Cu", "2b", 0, 0.8262, 0.5], ["Np", "2b", 0, 0.5003, 0.5], ["O", "4c", 0.2411, 0.4983, 0.258], ["O", "4c", 0.2451, 0.8358, 0.2672], ["O", "4c", 0.2549, 0.158, 0.2543]], "relaxed_in": "r²SCAN", "starting_structure": "a calculated one from the Open Quantum Materials Database"}, "values": {"magnetic_order": "antiferromagnetic", "kind_of_order_is_decided_in_this_method": true, "net_moment_μB_per_formula_unit": 0.0, "site_moments_μB": {"Cu": [0.64, -0.64], "Np": [1.0, -1.0], "O1": [0.09, -0.09], "O2": [0.13, -0.13], "O3": [0.08, -0.08]}, "with_spin_orbit": {"sizes_of_spin_moments_μB": {"Cu": 0.64, "Np": 0.93}}, "without_it_on_the_same_k_points": {"sizes_of_spin_moments_μB": {"Cu": 0.64, "Np": 1.0}}, "list_of_orders": [{"order": "the ground state's order (spins opposed in all of the Cu–Np pairs at 3.02 Å, half of the Cu–Cu pairs at 5.11 Å and none of the Cu–Np pairs at 5.29 Å)", "energy_meV_per_magnetic_atom": -8.5}, {"order": "Cu opposed to Np (spins opposed in all of the Cu–Np pairs at 3.02 Å, none of the Cu–Cu pairs at 5.11 Å and all of the Cu–Np pairs at 5.29 Å)", "energy_meV_per_magnetic_atom": -8.0}, {"order": "spins opposed in 2/3 of the Cu–Np pairs at 3.02 Å, half of the Cu–Cu pairs at 5.11 Å and none of the Cu–Np pairs at 5.29 Å", "energy_meV_per_magnetic_atom": -6.1}, {"order": "parallel spins", "energy_meV_per_magnetic_atom": 0}]}, "ground_state": {"method": "r²SCAN", "program": "dft", "energy_above_hull_meV_per_atom": 50}, "notes_on_the_results": {"notes": ["By their coarse meshes of k-points, the list's energies can be several meV off.", "Spins are opposed in all of the Cu–Np pairs at 3.02 Å.", "This is the lowest state found from 13 collinear starts. The list's distances and energies, per Cu or Np atom, are from rougher runs with fewer k-points, on the structure relaxed from parallel spins. With the full k-points, and relaxed only where that promised a gain, this state lies 8.5 meV per Cu or Np atom below parallel spins. Relaxing this order promised next to no gain, so its structure is the one to which the parallel start relaxed. The list leaves out further states, from −6.0 up."]}}